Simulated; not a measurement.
{"formula": "C12H20CuN12Na2O18", "space_group": "P-1", "property": "magnetic ordering temperature, exchange couplings and magnons", "method": {"name": "r²SCAN+rVV10 fit to collinear orders' energies, with a classical Monte Carlo", "program": "The DFT code and UppASD 6.0.2", "known_error": "Our tests had too few crystals with such spins to give its error."}, "notes": ["These values belong to the calculated collinear order, which may well not be the real one, and another order would have others.", "The couplings are from the energies of collinear orders, with the relaxed crystal held. 12 runs were made, in cells of up to 130 atoms. The k-meshes have 12 points.", "This fit gave KCuF₃ five times its measured temperature, so with spins on Cu its temperatures may be far too high.", "The model leaves out anisotropy, which can hold a collinear order against a small gain.", "The Curie–Weiss temperature is much rougher than an ordering temperature, and can have the wrong sign where couplings compete.", "A coupling's neighbours are the number of such pairs that an atom of its first site has, on average.", "With the same couplings, quantum spins S would have mean-field and Curie–Weiss temperatures (S + 1)/S times as large as these classical ones.", "The remaining notes are on the crystal's structure and ground state.", "r²SCAN binds monovalent Cu in oxides too weakly against divalent Cu and the metal, by about 0.1 eV for each Cu atom in our test against measurement. So it makes Cu₂O unstable against CuO and Cu, though the real one is stable.", "Without a U, the gap in r²SCAN+rVV10 of a compound with moments on an open d shell can be several times too narrow.", "r²SCAN+rVV10 can choose the wrong magnetic order, or give one to a crystal that really has none."], "caution": "Some of these results are doubtful; see the notes after them.", "structure": {"cell": {"a": 6.538, "b": 10.339, "c": 10.349, "alpha": 61.78, "beta": 82.72, "gamma": 72.6}, "sites": [["Na", "2i", 0.2397, 0.4728, 0.5968], ["Cu", "1a", 0, 0, 0], ["C", "2i", 0.0526, 0.6703, 0.8022], ["C", "2i", 0.1034, 0.0859, 0.1984], ["C", "2i", 0.1012, 0.7091, 0.008], ["C", "2i", 0.3233, 0.9347, 0.6084], ["C", "2i", 0.4711, 0.2685, 0.1898], ["C", "2i", 0.4835, 0.6945, 0.6031], ["O", "2i", 0.004, 0.328, 0.6053], ["O", "2i", 0.0861, 0.5884, 0.7425], ["O", "2i", 0.1823, 0.6575, 0.1307], ["O", "2i", 0.2106, 0.9508, 0.2628], ["O", "2i", 0.2091, 0.0687, 0.5432], ["O", "2i", 0.2801, 0.0076, 0.9141], ["O", "2i", 0.3952, 0.3273, 0.0634], ["O", "2i", 0.4257, 0.2563, 0.8192], ["O", "2i", 0.4876, 0.3873, 0.4569], ["N", "2i", 0.0163, 0.1445, 0.064], ["N", "2i", 0.0647, 0.18, 0.2635], ["N", "2i", 0.1313, 0.6189, 0.9396], ["N", "2i", 0.3601, 0.8418, 0.5417], ["N", "2i", 0.4093, 0.8773, 0.7425], ["N", "2i", 0.4313, 0.3565, 0.2621], ["H", "2i", 0.0629, 0.6958, 0.2998], ["H", "2i", 0.0643, 0.2313, 0.6024], ["H", "2i", 0.1225, 0.1363, 0.3695], ["H", "2i", 0.2292, 0.5076, 0.9895], ["H", "2i", 0.3242, 0.1017, 0.8827], ["H", "2i", 0.2975, 0.8846, 0.4375], ["H", "2i", 0.3328, 0.9653, 0.8414], ["H", "2i", 0.3385, 0.4687, 0.2117], ["H", "2i", 0.4394, 0.2715, 0.9036], ["H", "2i", 0.4303, 0.7952, 0.1968]], "relaxed_in": "r²SCAN+rVV10", "starting_structure": "a measured one from the Crystallography Open Database"}, "values": {"curie_temperature_K": null, "mean_field_temperature_K": null, "curie_weiss_temperature_K": -0.18, "model_keeps_the_order": false, "magnon_bandwidth_meV": null, "mean_spins_with_what_they_induce_μB": {"Cu": 1.0}, "chief_couplings": [{"pair": "Cu–Cu", "distance_Å": 6.54, "neighbours": 2, "J_meV": -0.02}, {"pair": "Cu–Cu", "distance_Å": 10.35, "neighbours": 2, "J_meV": 0.0}]}, "ground_state": {"method": "r²SCAN+rVV10", "program": "dft", "energy_above_hull_meV_per_atom": 18, "magnetic_order": "ferromagnetic", "kind_of_order_is_decided_in_this_method": false}, "notes_on_the_results": {"notes": ["They are fitted to E = −Σ J e·e over pairs of unit vectors, so a positive J favours parallel spins. There are 3 couplings, out to 10.3 Å, which take in those of longer bonds. Of the couplings, 1 is too small to tell from none, and taken as none. The fit misses the energies by 0.00 meV per spin, where those energies span 0.05 meV per spin.", "All of one atom's couplings add up to: Cu −0.05 meV.", "Cooled in UppASD, the model ends in a spiral or canted state, 0.04 meV per spin below this order. In that state the Cu–Cu pairs at 6.54 Å that are parallel in this order have a mean cosine of −1.00, and the Cu–Cu pairs at 10.35 Å that are parallel in this order have a mean cosine of −1.00.", "In a classical Monte Carlo (UppASD) the cooled state orders at 0.04 K, against 0.18 K in mean field. Since that state isn't the collinear order that was calculated, neither of its temperatures is given as a value. In one direction its order has next to no stiffness, since its layers or chains are hardly coupled or since couplings cancel, and a lone layer or chain of such spins never quite orders. So the Monte Carlo's figure is only an estimate: the temperature at which the order spreads across the finite sample that was simulated, or across one of its layers. Whether and where the real crystal orders would depend on its anisotropy and on quantum fluctuations, which are left out.", "The remaining notes are on the crystal's structure and ground state.", "Its volume ends 6% smaller than in the measured structure from which it began. The calculation leaves out thermal and zero-point expansion.", "The magnetic order is undecided, since the lowest states are too close to rank with confidence."]}, "run_times": {"this_property": ["r²SCAN+rVV10 single point, 12 runs (130 atoms, 12 k-points, spin-polarised): 25 to 40 s each on 16 vCPUs (AMD EPYC), summing to 6.4 min.", "UppASD, classical Heisenberg Monte Carlo temperature scan with the model's ground state (1 spin and 2 couplings per cell, supercells of some thousands of spins): 27 s on 16 vCPUs (AMD EPYC).", "Together these used 1.8 vCPU-hours."]}}